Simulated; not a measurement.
{"material": "amorphous Ta₀.₆Mg₀.₄O₁.₉ on Si", "family": "amorphous insulators on silicon, germanium and other cubic channels", "design": {"channel": "Si", "host": "Ta", "guest": "Mg", "share": 0.4, "nitrogen": 0}, "what": "one periodic stack of amorphous Ta₀.₆Mg₀.₄O₁.₉ and Si(001), with two interfaces", "formula": "Mg16Ta24O92Si88", "method": "A stack is periodic, with two abrupt interfaces on Si(001), and has no native oxide, interlayer, hydrogen or fixed charge. The insulator has just enough extra anions to take the electrons of the faces' cut bonds. The insulator was melted and quenched between the faces by the learned potential PET-MAD, with every mass set to 25 u, under restraints that keep the channel whole, its back bonds free of anions, the anions apart and the film unpolarised. Then r²SCAN relaxed it for up to about eight steps at one k-point, with the channel's inner planes held, and lined up the two sides by the potentials at their atoms. The insulator's edges are medians over 6 cells of the glass alone, which PET-MAD quenched and r²SCAN relaxed. They are from PBE0 with 1/ε∞ of exact exchange, in one snapshot of PET-MAD's zero-point and 300 K vibrations. The channel's edges are HSE06's at r²SCAN's lattice, with the valence edge raised as spin–orbit coupling raises r²SCAN's. The code is our DFT code, but for the channel's lattice and spin–orbit shift and the glass's ε∞, which are VASP's.", "check_against_measurements": {"summary": "This method failed its check, against internal photoemission from one group on 12 channels and photoemission from seven groups on silicon. Between channels, a change in the insulator's conduction edge over the channel's valence edge was 0.68 eV off (root mean square), where 0.5 was allowed and predicting no change gives 0.70. A change of insulator was 0.69 eV off for electrons, against 0.64, and 0.87 for holes, against 0.92. Without silica, both were about twice as far off as predicting no change. Against internal photoemission, the conduction edges of insulators other than silica lay 0.5 eV too low on silicon, on average, and 0.5 eV too high on germanium. Barriers for holes were 0.7 eV too high on average, and Al₂O₃'s and HfO₂'s on silicon 0.9 to 2.3 eV too high. Nine of the alloy channels weren't compared, SiGe among them. The channel's gap, which the barrier for electrons subtracts, is unchecked, as are the density, the permittivity and the bonds.", "properties": {}}, "caveats": ["The potential feels no long-range field, and it sets where the ions near the interface end up, and so the interface's dipole. Melting eight pairs again in r²SCAN moved their mean barriers by up to 0.7 eV, and the standard errors leave that out.", "A stack has a gap if r²SCAN gives it over 0.3 eV at its one k-point. The others are averaged in, and the mean is unsound if they are the majority.", "By our own rule, a cell is partly crystallised if its cations' strongest Bragg peak is over half a perfect crystal's. Glassy ones have 0.15 to 0.4 of it, and some lie between.", "The hybrid's gaps of these glasses can miss those of real films by about 2 eV either way. Silica's is 9.9 eV against a measured 8.9 (Afanas'ev and Stesmans, 2000)."], "against_photoemission": "This very pair wasn't compared. In the check's Ta₂O₅ on Si, the barrier for holes is 0.53 eV above one group's measured value. This design may miss by another amount.", "this_stack": {"electron_barrier_ev": 1.247, "hole_barrier_ev": 3.911, "r2scan_gap_at_one_k_point_ev": 1.249}, "mean_of_all_stacks": {"electron_barrier_ev": 1.12, "hole_barrier_ev": 4.038, "percent_with_a_gap": 90.0}, "partly_crystallised": false, "strongest_bragg_peak_of_the_cations": 0.291, "mean_atom_of_the_channel_faces": {"bonds_to_insulator_anions": 2.0, "bonds_to_insulator_cations": 0.0, "bonds_along_the_face": 0.0, "share_with_under_four_bonds": 0.0}, "largest_force_left_ev_angstrom": 0.309, "quench_ps": 15.0, "structure_from_learned_potential": {"lattice_angstrom": [[10.88, 0.0, 0.0], [0.0, 10.88, 0.0], [0.0, 0.0, 31.213]], "sites_fractional": [["Si", 0.983, 0.9764, 0.441], ["Si", 0.2733, 0.2766, 0.4329], ["Si", 0.9857, 0.4821, 0.4278], ["Si", 0.2687, 0.7793, 0.4387], ["Si", 0.4844, 0.9842, 0.4376], ["Si", 0.7721, 0.2907, 0.4368], ["Si", 0.4765, 0.4909, 0.4411], ["Si", 0.7646, 0.7794, 0.4367], ["Si", 0.1272, 0.3717, 0.3878], ["Si", 0.3807, 0.1279, 0.393], ["Si", 0.1234, 0.878, 0.394], ["Si", 0.3708, 0.6289, 0.3955], ["Si", 0.622, 0.387, 0.3943], ["Si", 0.8747, 0.1273, 0.3981], ["Si", 0.6236, 0.8802, 0.3919], ["Si", 0.8695, 0.6311, 0.3926], ["Si", 0.9978, 0.2431, 0.349], ["Si", 0.2498, 0.0036, 0.3499], ["Si", 0.0014, 0.7512, 0.3494], ["Si", 0.2519, 0.5047, 0.3485], ["Si", 0.5046, 0.2531, 0.3496], ["Si", 0.7516, 0.0055, 0.3502], ["Si", 0.5003, 0.7484, 0.3499], ["Si", 0.7476, 0.5045, 0.3488], ["Si", 0.125, 0.125, 0.305], ["Si", 0.375, 0.375, 0.305], ["Si", 0.125, 0.625, 0.305], ["Si", 0.375, 0.875, 0.305], ["Si", 0.625, 0.125, 0.305], ["Si", 0.875, 0.375, 0.305], ["Si", 0.625, 0.625, 0.305], ["Si", 0.875, 0.875, 0.305], ["Si", 0.0, 0.0, 0.2614], ["Si", 0.25, 0.25, 0.2614], ["Si", 0.0, 0.5, 0.2614], ["Si", 0.25, 0.75, 0.2614], ["Si", 0.5, 0.0, 0.2614], ["Si", 0.75, 0.25, 0.2614], ["Si", 0.5, 0.5, 0.2614], ["Si", 0.75, 0.75, 0.2614], ["Si", 0.125, 0.375, 0.2178], ["Si", 0.375, 0.125, 0.2178], ["Si", 0.125, 0.875, 0.2178], ["Si", 0.375, 0.625, 0.2178], ["Si", 0.625, 0.375, 0.2178], ["Si", 0.875, 0.125, 0.2178], ["Si", 0.625, 0.875, 0.2178], ["Si", 0.875, 0.625, 0.2178], ["Si", 0.0, 0.25, 0.1743], ["Si", 0.25, 0.0, 0.1743], ["Si", 0.0, 0.75, 0.1743], ["Si", 0.25, 0.5, 0.1743], ["Si", 0.5, 0.25, 0.1743], ["Si", 0.75, 0.0, 0.1743], ["Si", 0.5, 0.75, 0.1743], ["Si", 0.75, 0.5, 0.1743], ["Si", 0.125, 0.125, 0.1307], ["Si", 0.375, 0.375, 0.1307], ["Si", 0.125, 0.625, 0.1307], ["Si", 0.375, 0.875, 0.1307], ["Si", 0.625, 0.125, 0.1307], ["Si", 0.875, 0.375, 0.1307], ["Si", 0.625, 0.625, 0.1307], ["Si", 0.875, 0.875, 0.1307], ["Si", 0.0031, 0.9978, 0.0858], ["Si", 0.252, 0.2463, 0.0865], ["Si", 0.0018, 0.4983, 0.0876], ["Si", 0.2515, 0.7517, 0.0866], ["Si", 0.5026, 0.9976, 0.0869], ["Si", 0.7518, 0.2465, 0.0892], ["Si", 0.5018, 0.4999, 0.0866], ["Si", 0.751, 0.7487, 0.0857], ["Si", 0.1246, 0.3694, 0.0444], ["Si", 0.3796, 0.1231, 0.043], ["Si", 0.131, 0.8781, 0.0404], ["Si", 0.3808, 0.6292, 0.0434], ["Si", 0.6269, 0.3668, 0.0459], ["Si", 0.8753, 0.1253, 0.0449], ["Si", 0.6262, 0.8728, 0.0418], ["Si", 0.8803, 0.625, 0.0429], ["Si", 0.9782, 0.2663, 0.0004], ["Si", 0.2771, 0.9866, 0.9966], ["Si", 0.0327, 0.7227, 0.9995], ["Si", 0.2389, 0.5113, 0.0048], ["Si", 0.5259, 0.225, 0.9999], ["Si", 0.7354, 0.019, 0.0013], ["Si", 0.4816, 0.7733, 0.9965], ["Si", 0.7745, 0.4699, 0.0061], ["Mg", 0.9882, 0.1813, 0.8104], ["O", 0.0206, 0.3809, 0.6157], ["Ta", 0.4139, 0.121, 0.7556], ["O", 0.764, 0.9342, 0.8638], ["Mg", 0.5992, 0.4883, 0.608], ["O", 0.4663, 0.531, 0.8982], ["O", 0.2946, 0.4569, 0.963], ["O", 0.0716, 0.158, 0.5615], ["O", 0.7672, 0.4588, 0.6455], ["O", 0.585, 0.1232, 0.5727], ["O", 0.4073, 0.8873, 0.6536], ["Ta", 0.7029, 0.1663, 0.7698], ["O", 0.3238, 0.1328, 0.6278], ["Ta", 0.0288, 0.8052, 0.6078], ["O", 0.178, 0.3065, 0.8954], ["O", 0.2521, 0.5125, 0.5354], ["O", 0.6886, 0.4086, 0.7277], ["O", 0.1896, 0.9007, 0.6091], ["Ta", 0.6143, 0.7351, 0.5348], ["O", 0.8007, 0.9713, 0.957], ["O", 0.1334, 0.6145, 0.9956], ["Ta", 0.716, 0.3092, 0.6712], ["O", 0.3283, 0.2679, 0.5528], ["O", 0.983, 0.5379, 0.5387], ["Ta", 0.8453, 0.0285, 0.9009], ["O", 0.4007, 0.0068, 0.8008], ["Mg", 0.8256, 0.3007, 0.8748], ["O", 0.1342, 0.8347, 0.8317], ["O", 0.7753, 0.6631, 0.7208], ["O", 0.912, 0.6757, 0.6157], ["O", 0.0165, 0.5595, 0.8172], ["O", 0.5275, 0.6223, 0.7233], ["O", 0.6567, 0.7528, 0.784], ["O", 0.907, 0.8098, 0.7737], ["O", 0.7366, 0.1666, 0.9019], ["O", 0.0242, 0.9651, 0.9053], ["O", 0.5482, 0.3638, 0.5608], ["O", 0.2062, 0.216, 0.4749], ["O", 0.3737, 0.3766, 0.4548], ["Mg", 0.2717, 0.835, 0.5428], ["O", 0.0965, 0.0184, 0.676], ["O", 0.7832, 0.5487, 0.8031], ["O", 0.8024, 0.1961, 0.7188], ["O", 0.485, 0.0135, 0.8883], ["Ta", 0.3622, 0.9432, 0.8592], ["O", 0.6792, 0.6057, 0.5665], ["O", 0.7254, 0.4622, 0.8849], ["O", 0.4834, 0.2676, 0.9528], ["O", 0.3107, 0.0114, 0.5362], ["Ta", 0.1682, 0.6395, 0.6995], ["O", 0.8109, 0.2333, 0.8104], ["O", 0.2303, 0.0704, 0.8663], ["O", 0.885, 0.3862, 0.4494], ["Mg", 0.9251, 0.2502, 0.5874], ["O", 0.5431, 0.7163, 0.9528], ["O", 0.3142, 0.05, 0.7148], ["O", 0.6963, 0.5259, 0.9663], ["O", 0.8548, 0.9427, 0.702], ["Ta", 0.8477, 0.5702, 0.8562], ["O", 0.1383, 0.6781, 0.7564], ["O", 0.5248, 0.6386, 0.6346], ["O", 0.3797, 0.8801, 0.9841], ["O", 0.6222, 0.8416, 0.6977], ["Ta", 0.1227, 0.6003, 0.5164], ["Mg", 0.5558, 0.1717, 0.9049], ["Mg", 0.8505, 0.5352, 0.5777], ["Mg", 0.7431, 0.0201, 0.5933], ["O", 0.443, 0.787, 0.8493], ["O", 0.0052, 0.0697, 0.7632], ["O", 0.6937, 0.7355, 0.4805], ["Ta", 0.0986, 0.7836, 0.8959], ["O", 0.6978, 0.2622, 0.4819], ["O", 0.9532, 0.4391, 0.8802], ["Ta", 0.2202, 0.156, 0.5313], ["O", 0.0826, 0.5503, 0.4596], ["O", 0.2193, 0.7452, 0.487], ["O", 0.6699, 0.8779, 0.5603], ["O", 0.0844, 0.7515, 0.666], ["O", 0.5569, 0.2234, 0.7991], ["O", 0.4516, 0.2893, 0.8695], ["O", 0.376, 0.8818, 0.4476], ["O", 0.0214, 0.1976, 0.9571], ["Ta", 0.031, 0.7305, 0.8017], ["Mg", 0.3453, 0.6388, 0.8679], ["O", 0.8729, 0.8752, 0.4525], ["O", 0.7948, 0.3645, 0.5642], ["Ta", 0.9629, 0.0794, 0.7079], ["Mg", 0.9569, 0.0298, 0.5385], ["Ta", 0.2691, 0.9972, 0.6543], ["O", 0.8019, 0.1941, 0.6361], ["O", 0.5594, 0.1428, 0.7245], ["Mg", 0.8543, 0.6043, 0.6699], ["O", 0.5424, 0.0305, 0.4813], ["O", 0.1062, 0.7458, 0.5574], ["Mg", 0.3689, 0.3705, 0.9192], ["O", 0.0016, 0.5274, 0.6956], ["O", 0.3206, 0.7084, 0.6977], ["Ta", 0.435, 0.36, 0.8162], ["O", 0.8753, 0.3717, 0.987], ["O", 0.509, 0.5391, 0.4885], ["O", 0.7138, 0.9967, 0.7745], ["O", 0.259, 0.8447, 0.9017], ["Ta", 0.6561, 0.5597, 0.7562], ["O", 0.7069, 0.6875, 0.8788], ["O", 0.5639, 0.316, 0.6461], ["O", 0.298, 0.4695, 0.8351], ["Ta", 0.6831, 0.2546, 0.5417], ["Ta", 0.1235, 0.131, 0.9091], ["Ta", 0.0768, 0.3916, 0.6697], ["O", 0.3405, 0.2724, 0.7727], ["Mg", 0.6304, 0.8209, 0.8421], ["Ta", 0.6163, 0.5868, 0.9174], ["O", 0.0916, 0.3237, 0.8126], ["Ta", 0.1231, 0.4324, 0.8539], ["O", 0.5427, 0.4844, 0.7994], ["O", 0.8158, 0.1322, 0.5502], ["O", 0.9646, 0.1608, 0.8739], ["Ta", 0.7487, 0.8393, 0.7409], ["O", 0.9226, 0.9317, 0.5921], ["O", 0.6277, 0.1171, 0.9872], ["Mg", 0.4036, 0.4217, 0.5234], ["O", 0.0139, 0.7567, 0.949], ["O", 0.0423, 0.014, 0.4864], ["O", 0.2258, 0.0605, 0.9544], ["O", 0.0374, 0.249, 0.6973], ["Mg", 0.5023, 0.9858, 0.5387], ["O", 0.1644, 0.621, 0.884], ["O", 0.9414, 0.7281, 0.8622], ["O", 0.2276, 0.4787, 0.6779], ["Mg", 0.4556, 0.2326, 0.6004], ["O", 0.4516, 0.7906, 0.5399], ["Ta", 0.4877, 0.7418, 0.6778]]}, "structure_after_r2scan": {"lattice_angstrom": [[10.88, 0.0, 0.0], [0.0, 10.88, 0.0], [0.0, 0.0, 31.213]], "sites_fractional": [["Si", 0.9827, 0.9724, 0.4394], ["Si", 0.2778, 0.2756, 0.4329], ["Si", 0.9856, 0.4786, 0.4272], ["Si", 0.2672, 0.7758, 0.4366], ["Si", 0.4823, 0.9817, 0.4362], ["Si", 0.7749, 0.2859, 0.4368], ["Si", 0.48, 0.4909, 0.4407], ["Si", 0.7681, 0.7747, 0.433], ["Si", 0.1291, 0.3695, 0.3884], ["Si", 0.3808, 0.1271, 0.3925], ["Si", 0.1232, 0.8764, 0.3928], ["Si", 0.3719, 0.6266, 0.3952], ["Si", 0.6244, 0.3843, 0.3953], ["Si", 0.8751, 0.1249, 0.3979], ["Si", 0.6236, 0.8786, 0.3914], ["Si", 0.8732, 0.628, 0.391], ["Si", 0.9983, 0.2425, 0.3489], ["Si", 0.2496, 0.0033, 0.3493], ["Si", 0.0019, 0.7505, 0.3482], ["Si", 0.2518, 0.503, 0.3483], ["Si", 0.5048, 0.2533, 0.3494], ["Si", 0.7513, 0.0047, 0.3496], ["Si", 0.5002, 0.7476, 0.3493], ["Si", 0.7476, 0.5027, 0.3484], ["Si", 0.125, 0.125, 0.305], ["Si", 0.375, 0.375, 0.305], ["Si", 0.125, 0.625, 0.305], ["Si", 0.375, 0.875, 0.305], ["Si", 0.625, 0.125, 0.305], ["Si", 0.875, 0.375, 0.305], ["Si", 0.625, 0.625, 0.305], ["Si", 0.875, 0.875, 0.305], ["Si", 0.0, 0.0, 0.2614], ["Si", 0.25, 0.25, 0.2614], ["Si", 0.0, 0.5, 0.2614], ["Si", 0.25, 0.75, 0.2614], ["Si", 0.5, 0.0, 0.2614], ["Si", 0.75, 0.25, 0.2614], ["Si", 0.5, 0.5, 0.2614], ["Si", 0.75, 0.75, 0.2614], ["Si", 0.125, 0.375, 0.2178], ["Si", 0.375, 0.125, 0.2178], ["Si", 0.125, 0.875, 0.2178], ["Si", 0.375, 0.625, 0.2178], ["Si", 0.625, 0.375, 0.2178], ["Si", 0.875, 0.125, 0.2178], ["Si", 0.625, 0.875, 0.2178], ["Si", 0.875, 0.625, 0.2178], ["Si", 0.0, 0.25, 0.1743], ["Si", 0.25, 0.0, 0.1743], ["Si", 0.0, 0.75, 0.1743], ["Si", 0.25, 0.5, 0.1743], ["Si", 0.5, 0.25, 0.1743], ["Si", 0.75, 0.0, 0.1743], ["Si", 0.5, 0.75, 0.1743], ["Si", 0.75, 0.5, 0.1743], ["Si", 0.125, 0.125, 0.1307], ["Si", 0.375, 0.375, 0.1307], ["Si", 0.125, 0.625, 0.1307], ["Si", 0.375, 0.875, 0.1307], ["Si", 0.625, 0.125, 0.1307], ["Si", 0.875, 0.375, 0.1307], ["Si", 0.625, 0.625, 0.1307], ["Si", 0.875, 0.875, 0.1307], ["Si", 0.0003, 0.0001, 0.0861], ["Si", 0.2488, 0.2493, 0.0859], ["Si", 0.0042, 0.4969, 0.0862], ["Si", 0.2494, 0.7522, 0.0865], ["Si", 0.5016, 0.9969, 0.0868], ["Si", 0.7494, 0.2486, 0.0893], ["Si", 0.5002, 0.5013, 0.0867], ["Si", 0.7491, 0.7493, 0.0858], ["Si", 0.1279, 0.3715, 0.0394], ["Si", 0.3753, 0.1221, 0.0439], ["Si", 0.1247, 0.878, 0.0407], ["Si", 0.3775, 0.628, 0.043], ["Si", 0.6233, 0.3684, 0.0457], ["Si", 0.8708, 0.1263, 0.0448], ["Si", 0.6223, 0.8701, 0.0406], ["Si", 0.8761, 0.6233, 0.0434], ["Si", 0.9709, 0.2673, 0.0001], ["Si", 0.2715, 0.9854, 0.9982], ["Si", 0.0239, 0.7232, 0.0007], ["Si", 0.2403, 0.5222, 0.9987], ["Si", 0.5194, 0.2259, 0.0017], ["Si", 0.7273, 0.0215, 0.0022], ["Si", 0.4738, 0.7709, 0.9958], ["Si", 0.7697, 0.4715, 0.0056], ["Mg", 0.9742, 0.1723, 0.8091], ["O", 0.046, 0.3642, 0.6192], ["Ta", 0.3977, 0.1006, 0.7602], ["O", 0.7542, 0.9296, 0.8654], ["Mg", 0.6045, 0.4825, 0.6077], ["O", 0.4697, 0.5199, 0.8938], ["O", 0.2977, 0.5079, 0.9512], ["O", 0.0811, 0.1491, 0.5614], ["O", 0.7722, 0.4622, 0.6418], ["O", 0.5921, 0.1023, 0.5715], ["O", 0.4079, 0.8912, 0.6512], ["Ta", 0.6884, 0.1462, 0.7735], ["O", 0.3253, 0.1315, 0.6306], ["Ta", 0.032, 0.7953, 0.6067], ["O", 0.1705, 0.3023, 0.897], ["O", 0.2609, 0.5008, 0.534], ["O", 0.69, 0.4251, 0.7224], ["O", 0.1808, 0.9012, 0.6126], ["Ta", 0.6045, 0.7013, 0.5259], ["O", 0.7918, 0.9702, 0.958], ["O", 0.1293, 0.6202, 0.994], ["Ta", 0.7286, 0.3174, 0.6739], ["O", 0.3387, 0.2536, 0.5531], ["O", 0.9936, 0.5223, 0.5422], ["Ta", 0.8358, 0.0255, 0.902], ["O", 0.3918, 0.9858, 0.8054], ["Mg", 0.8184, 0.294, 0.8748], ["O", 0.1302, 0.8336, 0.8346], ["O", 0.7706, 0.6645, 0.7184], ["O", 0.9142, 0.6672, 0.6133], ["O", 0.0159, 0.557, 0.8169], ["O", 0.5156, 0.6263, 0.7224], ["O", 0.6532, 0.7402, 0.7827], ["O", 0.9083, 0.802, 0.772], ["O", 0.7279, 0.1634, 0.903], ["O", 0.0155, 0.9609, 0.9068], ["O", 0.5559, 0.3494, 0.5612], ["O", 0.2158, 0.211, 0.4754], ["O", 0.38, 0.3754, 0.4553], ["Mg", 0.2751, 0.8213, 0.5369], ["O", 0.0855, 0.0376, 0.6733], ["O", 0.7793, 0.5371, 0.8014], ["O", 0.7739, 0.198, 0.723], ["O", 0.47, 0.0143, 0.8939], ["Ta", 0.3556, 0.9318, 0.8647], ["O", 0.6794, 0.5877, 0.5622], ["O", 0.7198, 0.4565, 0.8842], ["O", 0.4697, 0.2737, 0.9556], ["O", 0.3142, 0.9969, 0.5364], ["Ta", 0.1648, 0.6426, 0.7005], ["O", 0.7964, 0.2199, 0.8127], ["O", 0.2216, 0.0605, 0.8686], ["O", 0.8851, 0.3841, 0.4495], ["Mg", 0.9401, 0.2397, 0.5919], ["O", 0.5132, 0.7058, 0.9493], ["O", 0.2972, 0.0323, 0.718], ["O", 0.6935, 0.5335, 0.9658], ["O", 0.8431, 0.9448, 0.6997], ["Ta", 0.8436, 0.5638, 0.8541], ["O", 0.1459, 0.6806, 0.7578], ["O", 0.5297, 0.6363, 0.6334], ["O", 0.3743, 0.8804, 0.9839], ["O", 0.6159, 0.8406, 0.698], ["Ta", 0.1278, 0.5871, 0.5172], ["Mg", 0.5466, 0.17, 0.909], ["Mg", 0.8511, 0.5232, 0.5776], ["Mg", 0.7423, 0.9781, 0.5819], ["O", 0.4446, 0.7821, 0.8592], ["O", 0.9784, 0.0734, 0.7584], ["O", 0.6976, 0.7156, 0.4747], ["Ta", 0.0844, 0.7768, 0.8977], ["O", 0.7087, 0.2523, 0.4835], ["O", 0.9443, 0.4325, 0.8785], ["Ta", 0.2289, 0.1447, 0.531], ["O", 0.0787, 0.543, 0.461], ["O", 0.2145, 0.7361, 0.4842], ["O", 0.6618, 0.8509, 0.5498], ["O", 0.0728, 0.7521, 0.6674], ["O", 0.5455, 0.2073, 0.8015], ["O", 0.4456, 0.2835, 0.8706], ["O", 0.3731, 0.8794, 0.4474], ["O", 0.0093, 0.1947, 0.9566], ["Ta", 0.033, 0.7289, 0.8022], ["Mg", 0.3404, 0.6529, 0.9054], ["O", 0.8728, 0.8709, 0.4514], ["O", 0.8043, 0.3463, 0.5671], ["Ta", 0.9464, 0.0939, 0.7021], ["Mg", 0.9668, 0.025, 0.5381], ["Ta", 0.2656, 0.9964, 0.656], ["O", 0.8521, 0.2028, 0.6498], ["O", 0.5427, 0.1076, 0.7302], ["Mg", 0.8562, 0.6046, 0.6688], ["O", 0.5388, 0.0297, 0.4801], ["O", 0.1205, 0.7325, 0.559], ["Mg", 0.3619, 0.3732, 0.9184], ["O", 0.0029, 0.5284, 0.6937], ["O", 0.3135, 0.7158, 0.6922], ["Ta", 0.4267, 0.3521, 0.8171], ["O", 0.8698, 0.3737, 0.9855], ["O", 0.5145, 0.5403, 0.4892], ["O", 0.7078, 0.9758, 0.7778], ["O", 0.2494, 0.8298, 0.9076], ["Ta", 0.6443, 0.5673, 0.7567], ["O", 0.7066, 0.6815, 0.8767], ["O", 0.5835, 0.2969, 0.6455], ["O", 0.2856, 0.4485, 0.8332], ["Ta", 0.6916, 0.2394, 0.5431], ["Ta", 0.1144, 0.1249, 0.9103], ["Ta", 0.0853, 0.3876, 0.6744], ["O", 0.3329, 0.258, 0.7752], ["Mg", 0.6252, 0.8146, 0.8408], ["Ta", 0.6144, 0.581, 0.9148], ["O", 0.0777, 0.3144, 0.8136], ["Ta", 0.117, 0.4239, 0.8534], ["O", 0.5352, 0.4722, 0.7946], ["O", 0.8236, 0.1181, 0.5545], ["O", 0.9569, 0.1535, 0.8736], ["Ta", 0.7515, 0.8369, 0.7381], ["O", 0.9221, 0.9138, 0.5869], ["O", 0.6204, 0.1195, 0.986], ["Mg", 0.4098, 0.407, 0.5231], ["O", 0.9952, 0.7546, 0.95], ["O", 0.0456, 0.0083, 0.4847], ["O", 0.2173, 0.0598, 0.9563], ["O", 0.0333, 0.2616, 0.7083], ["Mg", 0.5062, 0.9627, 0.5353], ["O", 0.152, 0.617, 0.8876], ["O", 0.9366, 0.7243, 0.8611], ["O", 0.2315, 0.4811, 0.6842], ["Mg", 0.4662, 0.2135, 0.6008], ["O", 0.4465, 0.7676, 0.5348], ["Ta", 0.4851, 0.7422, 0.6753]]}, "definitions": "The barrier for holes is the channel's valence edge less the insulator's, and that for electrons is the insulator's conduction edge less the channel's. By our own rule, the glass's valence edge passes over one filled level for every 20 anions, which in oxides usually puts it 0.2 to 0.7 eV under the highest, and with nitrogen can put it further. Its conduction edge passes over up to as many empty levels that are spread over fewer than ten atoms.", "run_times": ["r²SCAN and HSE06 on the channel's crystal in our DFT code (8 atoms): 26 s on 16 vCPUs (Intel Xeon).", "melt, quench and vibrations of the glass with PET-MAD, 6 runs (107 atoms): 2,184 to 2,443 s each on 4 vCPUs (AMD EPYC).", "r²SCAN relaxation of the glass in our DFT code, 6 runs (107 atoms): 145 to 549 s each on 16 vCPUs (AMD EPYC, Intel Xeon).", "levels of the glass in our DFT code, once with HSE06 and twice with dielectric-dependent PBE0, 6 runs (107 atoms): 219 to 254 s each on 16 vCPUs (AMD EPYC).", "melt and quench of the insulator on the channel with PET-MAD, 10 runs (220 atoms): 977 to 1,294 s each on 16 vCPUs (AMD EPYC).", "r²SCAN relaxation of the stack in our DFT code, 10 runs (220 atoms): 113 to 414 s each on 16 vCPUs (AMD EPYC, Intel Xeon)."]}